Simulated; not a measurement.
{"formula": "CsKZrS3", "space_group": "C2/c", "property": "point defect", "of": {"defect": "Tb on K's site"}, "method": {"name": "HSE06 supercell at one k-point, with the atoms held where r²SCAN+rVV10 left them after a search in PBEsol, and corrected for its size, with the 4f electrons of Tb held in the core, as many as Tb³⁺ has", "program": "VASP 6.6.1, with our DFT code for the band gap and the permittivities, and pydefect 0.10.1 for the correction", "known_error": "This sort of defect wasn't checked systematically, but donors' levels deeper than 0.1 eV were 0.3 eV from measured ones on average, and anion vacancies' 0.5 eV; any level at which the 4f shell of Tb gains or loses an electron is missing, and so is any charge that needs one."}, "notes": ["Charges from +2 to 0 were calculated, in a supercell of 48 atoms whose images lie 11.3 Å apart. There, at one mean-value k-point, away from Γ, VASP relaxed ten defect structures with PBEsol, and then, with r²SCAN+rVV10, the best at each charge that the defect held. A relaxation stops, often at its first step in the second functional, once it is predicted to gain under 4 meV more in the first or 8 meV in the second, and that gain is counted. One that runs out of steps may have up to 50 meV left. The size correction (after Kumagai and Oba) uses a static permittivity of 7.5 to 14.9 by axis.", "The 4f electrons of Tb are held in the core, so any band edge, level or trapping that they would bring is left out.", "Only the nearest neighbours are listed, so longer bonds may be left out.", "The remaining notes are on the crystal's structure and ground state.", "The gap in r²SCAN+rVV10 is typically 20 to 30% too narrow, by our tests."], "caution": "Some of these results are doubtful; see the notes after them.", "structure": {"cell": {"a": 7.427, "b": 14.812, "c": 6.937, "beta": 102.75}, "sites": [["Cs", "4e", 0, 0.2561, 0.25], ["K", "4e", 0, 0.5879, 0.25], ["Zr", "4e", 0, 0.9522, 0.25], ["S", "4e", 0, 0.792, 0.25], ["S", "8f", 0.2179, 0.0408, 0.5029]], "relaxed_in": "r²SCAN+rVV10", "starting_structure": "a calculated one from the Alexandria database"}, "values": {"host_band_gap_eV": 3.0, "stable_charges": [2, 1, 0], "further_charges_may_be_stable": true, "transition_levels": [{"charges": "+2/+1", "above_valence_band_eV": 2.3, "below_conduction_band_eV": 0.7}, {"charges": "+1/0", "above_valence_band_eV": null, "below_conduction_band_eV": null}]}, "ground_state": {"method": "r²SCAN+rVV10", "program": "our DFT code", "energy_above_hull_meV_per_atom": 22, "magnetic_order": "none"}, "notes_on_the_results": {"notes": ["VASP then ran HSE06 on two of the defect's structures and on the perfect cell, with the atoms held. Those are the states that were stable in r²SCAN or might become so, and the hybrid hasn't tested any other charge. The valence-band top is the perfect cell's highest level, moved by r²SCAN's step from its k-point to the true top, and the gap of 3.0 eV is HSE06's by our DFT code.", "As the Fermi level rises through the gap, the defect's charge goes from +2 to +1, then 0. (+2/+1) lies 2.30 eV above the valence-band top and 0.70 eV below the conduction-band bottom. (+1/0) isn't settled: at a charge of 0, a further electron may well be held like the one before it, but this method can't show by how much. It isn't known whether the defect can turn negative.", "Counting from the valence-band top, the study from r²SCAN+rVV10's energies, in the same gap, has (+2/+1) at 1.96 eV; (+1/0) not settled. That study's energy at a charge of +1 isn't plain r²SCAN's, whose self-interaction tends to spread a carrier. The trapped electron's energy is taken from its orbital, as calculated in the same structure without that carrier.", "At a charge of +2, it has 5 S at 2.65 to 2.84 Å, where K had 5 S at 3.02 to 3.09 Å. At a charge of +1, with one unpaired electron and 77% of the atoms' spin on two Zr, it has 5 S at 2.63 to 2.92 Å, where K had 5 S at 3.02 to 3.09 Å.", "With self-interaction taken out, the study in r²SCAN traps an electron 1.04 eV from the conduction-band bottom, at a charge of +1. Methods can differ by half an eV or more on such a carrier, even on one structure.", "HSE06 often makes so wide a gap too narrow, by a few tenths of an eV or, in the widest, by over 2 eV, so levels may lie further from one edge or both than is given, and one just inside the true gap may be missed."]}, "run_times": {"this_property": ["Our DFT code, r²SCAN single point, 2 runs (12 atoms): 10 s (24 k-points) and 27 s (120 k-points) on 4 vCPUs (Intel Xeon).", "Our DFT code, r²SCAN single point with band energies (12 atoms, 24 k-points, bands at 82 k-points): 7 s on 16 vCPUs (AMD EPYC).", "Our DFT code, r²SCAN single point with band energies, 2 runs (12 atoms): 17 s (60 k-points, bands at 4 k-points) and 24 s (24 k-points, bands at 40 k-points) on 4 vCPUs (Intel Xeon).", "Our DFT code, HSE06 single point with band energies (12 atoms, 24 k-points, bands at 2 k-points): 57 s on 16 vCPUs (AMD EPYC).", "Our DFT code, r²SCAN DFPT Γ-point phonons, permittivity and Born charges with their ground state (12 atoms, 45 k-points, further k-points of its own for the field's response): 44 s on 16 vCPUs (AMD EPYC).", "pydefect, finite-size charge corrections, 13 runs: 1 to 3 s each on 4 vCPUs (AMD EPYC), summing to 26 s.", "Its runs, timed or not, include those on the perfect crystal, and the semilocal search for the defect's structures."]}}